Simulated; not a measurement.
{"property": "how strain changes a hop's barrier", "host": "polar Hf0.5Zr0.5O2 with its cations ordered", "formula": "HfZrO4", "defect": "an interstitial Ar", "symbol": "Ar_i", "method": "Plane-wave PAW DFT, in a supercell of 144 sites with one k-point away from Γ, Gaussian smearing of 0.01 eV and no symmetry, at 0 K and without vibrations, dispersion or spin–orbit coupling. The starts are the lowest form and the highest saddle of the lowest path for long-range travel that a search with elastic bands had found in r²SCAN, without strain and with an older build. r²SCAN relaxed the atoms to 0.005 eV/Å without strain, and to 0.01 at each strain of the series. The saddle, to twice those forces, came from a minimum-mode search that tested its curvature and order once but not its ends, and was mostly followed by relaxations across that mode and our own Newton steps along it. HSE06 and PBEsol each moved the atoms again, without strain. Each method has its own lattice and elastic constants, and its cutoff's middle is 570 eV in r²SCAN, 510 eV in HSE06 and 510 eV in PBEsol. Each relaxed cell was searched for lower electronic states. A strained one starts from the unstrained structure and magnetic order, so another form may come lower under strain. Dipoles come from the stress less the perfect supercell's, averaged over the defect's own symmetry.", "known_error": "This kind missed its check against measurements. The main methods missed five measured migration volumes, all small, by 93% of their mean size on average. Only one was in a host with a gap, germanium, where r²SCAN has the right sign but over twice the size. No saddle's anisotropy was checked. A migration volume can depend on the supercell's size, mostly in oxides and Ge. In r²SCAN a larger supercell changed 13 of 77 migration volumes by over 10% and 0.5 Å³, with a median of 19% among those. Ten of them were among the 32 in oxides, and two among the five in Ge.", "definitions": "Strain and stress are positive in tension. The conventional cell's a lies along x and its b in the plane of x and y, and tensors are listed as xx, yy, zz, yz, xz and xy. The elastic dipole is minus the formation energy's slope in the strain, with the atoms' chemical potentials fixed. The relaxation volume is that energy's slope in the pressure, where 1 Å³ is 6.24 meV/GPa. It's the crystal's change of volume at a fixed number of sites. An atom's listed neighbours are only its nearest, and may leave out bonds that are over about a tenth longer. The barrier is the saddle's energy over the lowest form's, which needn't lie beside it, and leaves out the defect's formation. The migration dipole is the saddle's less the mean over the lowest form's orientations, and a positive migration volume means that pressure raises the barrier. Under biaxial strain the crystal is a film on the named plane with a free face, and under uniaxial stress a bar along the named direction with free sides, both by linear elasticity.", "notes": ["In the search its energy depended noticeably on the supercell's size.", "Another form lay within 0.15 eV of the lowest, and could fall below it under strain.", "This charge needn't be the stable one at a given Fermi level.", "Without strain, one such path runs only along one line, or any equivalent one, and the search found none as low that spreads further.", "At a biaxial strain of +2% in r²SCAN, the saddle may have changed its form, as an atom moved 0.35 Å."], "host_crystal": {"space_group": "Pc", "a_b_c_Å": {"r²SCAN": [5.265, 5.051, 5.078], "HSE06": [5.256, 5.046, 5.072], "PBEsol": [5.242, 5.034, 5.056]}, "β_in_r²SCAN_degrees": 90.2, "volume_per_atom_Å3": {"r²SCAN": 11.25, "HSE06": 11.21, "PBEsol": 11.12}, "bulk_modulus_GPa": {"r²SCAN": 214, "HSE06": 215, "PBEsol": 215}, "elastic_constants_in_r²SCAN_GPa": {"C11": 374, "C12": 143, "C13": 108, "C15": -1, "C22": 404, "C23": 130, "C25": 3, "C33": 395, "C35": 2, "C44": 92, "C46": -2, "C55": 89, "C66": 130}, "band_gap_eV": {"r²SCAN": 4.47, "HSE06": 5.63, "PBEsol": 3.93}, "gap_under_pressure_meV_per_GPa": {"r²SCAN": 13.0, "HSE06": 10.9, "PBEsol": 14.0}}, "lowest_form": {"charge": 0, "net_spin_μB": 0, "structure_in_r²SCAN": {"point_group_within_0.1_Å": "1", "in_words": "One Ar lies between the sites, with 4 O at 2.40 to 2.45 Å, 1 Hf at 2.43 Å, 2 Zr at 2.55 to 2.58 Å and 4 O at 2.74 to 2.83 Å. One O lies between the sites, with 2 Hf at 2.08 to 2.12 Å, 1 Zr at 2.17 Å, 2 O at 2.39 to 2.49 Å and 1 Ar at 2.44 Å. A site of O, which in the perfect crystal has 3 neighbours at a mean 2.11 Å, is empty, with 2 Hf at 2.20 to 2.28 Å and 1 Zr at 2.51 Å from its middle. The host's other largest moves are O by 0.57 Å, Hf by 0.57 Å, O by 0.51 Å and O by 0.45 Å.", "nearest_atoms_Å": ["O 0.11 -0.52 1.09", "Ar 0.00 0.75 -1.00", "Hf 1.05 1.33 1.10", "Hf -1.85 -1.26 0.78", "Zr 0.38 -1.25 3.11", "O -1.56 -0.41 2.79", "O -1.15 2.85 -0.84", "O -1.32 -0.29 -2.77", "O 1.47 0.24 -2.90", "O 1.39 0.56 2.93", "Zr 0.54 -1.45 -2.18", "Zr -2.27 1.49 -1.97", "O -2.62 0.43 -0.06", "O 2.54 0.40 -0.05", "O 1.80 2.79 -0.51", "O -0.57 2.41 -3.21"]}, "Bader_charges_and_volumes_in_r²SCAN": "Ar -0.04 e and 14.4 Å³; O -1.33 e and 11.1 Å³; the perfect host's Hf +2.73 e and 9.8 Å³; the perfect host's O -1.36 e and 12.0 Å³; the perfect host's Zr +2.70 e and 9.9 Å³", "elastic_dipole_eV": {"r²SCAN": [25.3, 20.4, 29.8, 6.0, 4.2, 0.1], "HSE06": [25.3, 20.3, 29.9, 6.5, 4.4, 0.2], "PBEsol": [23.6, 19.3, 27.9, 5.6, 3.6, 0.2]}, "relaxation_volume_Å3": {"r²SCAN": 19.0, "HSE06": 18.9, "PBEsol": 17.8}}, "saddle": {"charge": 0, "net_spin_μB": 0, "structure_in_r²SCAN": {"point_group_within_0.1_Å": "1", "in_words": "One Ar lies between the sites, with 6 O at 2.38 to 2.70 Å, 2 Zr at 2.50 to 2.51 Å, 1 Hf at 2.58 Å and 1 Hf at 2.85 Å. One O lies between the sites, with 2 Hf at 2.07 to 2.13 Å, 1 Zr at 2.15 Å, 1 Ar at 2.38 Å and 2 O at 2.39 to 2.48 Å. A site of O, which in the perfect crystal has 3 neighbours at a mean 2.11 Å, is empty, with 1 Hf at 2.15 Å, 1 Hf at 2.31 Å and 1 Zr at 2.52 Å from its middle. The host's other largest moves are O by 0.85 Å, O by 0.78 Å, O by 0.65 Å and O by 0.46 Å.", "nearest_atoms_Å": ["O 0.37 0.31 1.12", "Ar -0.53 -0.31 -0.99", "Hf 1.18 -1.58 0.90", "Hf -1.60 1.10 0.89", "Zr 0.66 1.00 3.14", "O 1.58 -0.85 2.83", "O -1.01 -0.52 -3.34", "O -0.39 2.31 -0.67", "O -1.32 0.28 2.94", "Zr 1.04 1.29 -2.10", "O -0.63 -2.79 -0.78", "Zr -1.92 -1.99 -2.22", "O -2.40 -0.73 0.64", "O 1.57 -0.57 -2.67"]}, "Bader_charges_and_volumes_in_r²SCAN": "Ar -0.04 e and 15.2 Å³; O -1.33 e and 10.9 Å³", "elastic_dipole_eV": {"r²SCAN": [19.6, 19.0, 36.5, -1.4, 1.8, 10.5], "HSE06": [20.1, 20.7, 37.5, -3.5, 1.5, 11.2], "PBEsol": [17.9, 16.3, 32.4, -0.7, 1.3, 8.8]}, "relaxation_volume_Å3": {"r²SCAN": 18.9, "HSE06": 19.5, "PBEsol": 16.9}}, "hop": {"largest_moves_between_its_ends": "Ar by (2.6, -1.3, 0.0) Å, O by (0.2, 0.3, 1.2) Å and O by (-0.1, 0.3, -1.1) Å", "barrier_eV": {"r²SCAN": 1.56, "HSE06": 1.56, "PBEsol": 1.44}, "migration_dipole_eV": {"r²SCAN": [-5.7, -1.4, 6.7, -1.4, -2.4, 10.5], "HSE06": [-5.1, 0.4, 7.5, -3.5, -2.9, 11.2], "PBEsol": [-5.6, -3.0, 4.5, -0.7, -2.4, 8.8]}, "migration_volume_Å3": {"r²SCAN": -0.1, "HSE06": 0.6, "PBEsol": -0.8}, "slopes_of_the_barrier": {"meV_per_%_of_biaxial_strain": {"(0 0 1)": {"r²SCAN": 111, "HSE06": 91, "PBEsol": 116}}, "meV_per_%_of_strain_under_uniaxial_stress": {"[1 0 0]": {"r²SCAN": 65, "HSE06": 65, "PBEsol": 56}}}, "classical_rates_with_an_assumed_prefactor_of_1e13_per_s": {"at_400_°C": {"log10_of_hops_per_s": {"r²SCAN": 1.3, "HSE06": 1.3, "PBEsol": 2.2}, "factor_at_1_GPa_of_pressure": {"r²SCAN": 1.0, "HSE06": 0.94, "PBEsol": 1.1}, "range_of_the_methods_in_decades": 0.9}}}, "agreement_of_the_methods": "Each of the defect's volumes and slopes has 3 methods. Of the 5 that aren't close to zero, they differ on the sign of 1 (the migration volume), and their range is a median 14% of the largest size.", "series_in_r²SCAN": {"hydrostatic_pressure": {"volume_change_%": [-1.5, 0.0, 1.5], "pressure_GPa": [3.35, 0.0, -3.07], "lowest_form": {"change_in_formation_energy_meV": [383, 0, -380], "mean_distance_from_Ar_to_its_4_nearest_O_Å": [2.415, 2.433, 2.451]}, "saddle": {"change_in_formation_energy_meV": [365, 0, -389], "mean_distance_from_Ar_to_its_5_nearest_O_Å": [2.459, 2.489, 2.511]}, "barrier_eV": [1.546, 1.564, 1.555]}, "biaxial_strain_on_(0 0 1)": {"strain_%": [-2.0, -1.0, 0.0, 1.0, 2.0], "stress_GPa": [-10.07, -4.84, 0.0, 4.34, 8.03], "volume_change_per_unit_strain": 1.4, "lowest_form": {"change_in_formation_energy_meV": [523, 270, 0, -286, -584], "mean_distance_from_Ar_to_its_4_nearest_O_Å": [2.412, 2.422, 2.433, 2.446, 2.461]}, "saddle": {"change_in_formation_energy_meV": [233, 145, 0, -182, -381], "mean_distance_from_Ar_to_its_5_nearest_O_Å": [2.43, 2.46, 2.489, 2.506, 2.525]}, "barrier_eV": [1.274, 1.439, 1.564, 1.668, 1.768]}, "uniaxial_stress_along_[1 0 0]": {"strain_%": [-1.0, 0.0, 1.0], "stress_GPa": [-3.23, 0.0, 3.01], "volume_change_per_unit_strain": 0.53, "lowest_form": {"change_in_formation_energy_meV": [136, 0, -146], "mean_distance_from_Ar_to_its_4_nearest_O_Å": [2.429, 2.433, 2.438]}, "saddle": {"change_in_formation_energy_meV": [72, 0, -79], "mean_distance_from_Ar_to_its_5_nearest_O_Å": [2.485, 2.489, 2.494]}, "barrier_eV": [1.5, 1.564, 1.632]}}, "run_times": ["r²SCAN relaxation and search for lower states of the perfect supercell, in the DFT code (144 atoms): 185 s on 8 vCPUs (AMD EPYC).", "r²SCAN relaxation and search for lower states, in the DFT code (145 atoms): 216 s on 8 vCPUs (AMD EPYC).", "r²SCAN relaxations and searches for lower states under strain of the perfect supercell, in the DFT code, 3 runs (144 atoms): 378 to 863 s each on 8 vCPUs (AMD EPYC).", "r²SCAN relaxations and searches for lower states under strain, in the DFT code (145 atoms): 4,993 s on 8 vCPUs (Intel Xeon).", "r²SCAN saddle search and search for lower states, in the DFT code (145 atoms): 1,121 s on 8 vCPUs (AMD EPYC).", "r²SCAN saddle searches and searches for lower states under strain, in the DFT code (145 atoms): 7,413 s on 8 vCPUs (Intel Xeon).", "HSE06 relaxation and search for lower states of the perfect supercell, in the DFT code (144 atoms): 38 s on one H100.", "HSE06 relaxation and search for lower states, in the DFT code (145 atoms): 2,158 s on 16 vCPUs (AMD EPYC 9755).", "HSE06 saddle search and search for lower states, in the DFT code (145 atoms): 2,464 s on 16 vCPUs (Intel Xeon).", "PBEsol relaxation and search for lower states of the perfect supercell, in the DFT code (144 atoms): 92 s on 8 vCPUs (AMD EPYC).", "PBEsol relaxation and search for lower states, in the DFT code (145 atoms): 504 s on 8 vCPUs (Intel Xeon).", "PBEsol saddle search and search for lower states, in the DFT code (145 atoms): 357 s on 8 vCPUs (Intel Xeon)."]}